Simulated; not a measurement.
{"formula": "Li6BeZrF12", "space_group": "I4_1/amd", "property": "phonon spectrum", "method": {"name": "harmonic phonons by finite displacements in r²SCAN", "program": "Our DFT code for the forces and phonopy 4.13 for the interpolation, with our own scripts for the force constants and sums", "known_error": "In our tests of r²SCAN, 11 of 136 crystals with a measured structure had an imaginary mode, and in 7 crystals whose lowest mode was at 20i to 73i cm⁻¹, VASP's lay within 9 cm⁻¹ of it."}, "notes": ["The force constants are from frozen waves at 4 distinct wavevectors, on a superlattice that is at least 13 Å across.", "The LO–TO splitting is from Born charges and ε∞ found by perturbation theory in our DFT code with r²SCAN.", "The zone's boundary is listed only where a wave doubles the cell.", "The dispersion's lines are in the reciprocal axes of the conventional cell, and run from Γ up to the wave that doubles the primitive cell. A point with * is interpolated, which is least sure for the lowest branches, and can make a real mode imaginary. At ζ = 0 the longitudinal modes have their shift for that direction. Only the lowest and the highest modes are listed, and … stands for the rest.", "A negative frequency is an imaginary one.", "Wavevectors q are in the reciprocal axes of the conventional cell.", "The remaining notes are on the crystal's structure and ground state.", "The gap of a halide in r²SCAN is typically 25 to 35% too narrow, by our tests."], "caution": "Some of these results are doubtful; see the notes after them.", "values": {"has_imaginary_modes": true, "most_imaginary_frequency_cm-1": -88, "most_imaginary_at": "Γ", "highest_frequency_cm-1": 848, "optical_frequencies_at_gamma_cm-1": [-88, -86, -44, -34, 33, 33, 62, 62, 117, 117, 121, 123, 123, 123, 123, 130, 130, 137, 149, 149, 152, 155, 162, 162, 162, 162, 166, 167, 176, 176, 176, 181, 182, 189, 189, 198, 205, 205, 208, 228, 228, 232, 235, 235, 237, 242, 244, 244, 253, 259, 264, 265, 273, 286, 286, 290, 294, 294, 300, 303, 307, 318, 318, 323, 336, 336, 343, 354, 354, 375, 375, 379, 379, 380, 383, 390, 392, 392, 395, 406, 406, 412, 417, 425, 427, 435, 435, 436, 439, 448, 453, 453, 466, 474, 477, 477, 484, 484, 512, 531, 536, 549, 556, 656, 656, 657, 657, 659, 659, 678, 711, 779, 779, 787, 804, 804, 848], "frequencies_at_zone_boundary_cm-1": {"q = (0, 0, 1)": [-88, -88, -36, -36, 30, 30, 32, 32, 70, 70, 94, 94, 95, 95, 122, 122, 130, 130, 132, 132, 143, 143, 151, 151, 153, 153, 161, 161, 167, 167, 174, 174, 175, 175, 180, 180, 181, 181, 206, 206, 214, 214, 220, 220, 237, 237, 243, 243, 245, 245, 257, 257, 264, 264, 286, 286, 290, 290, 292, 292, 304, 304, 318, 318, 321, 321, 326, 326, 334, 334, 348, 348, 378, 378, 383, 383, 384, 384, 393, 393, 396, 396, 407, 407, 418, 418, 433, 433, 435, 435, 443, 443, 455, 455, 462, 462, 465, 465, 495, 495, 523, 523, 528, 528, 558, 558, 656, 656, 656, 656, 659, 659, 704, 704, 779, 779, 804, 804, 842, 842], "q = (1/2, 0, 1/2)": [-78, -76, -25, 52, 57, 66, 67, 73, 76, 88, 99, 101, 108, 109, 110, 115, 120, 132, 135, 140, 142, 146, 150, 151, 154, 161, 166, 168, 169, 172, 176, 178, 180, 181, 182, 188, 192, 197, 198, 206, 207, 207, 215, 217, 222, 234, 246, 250, 250, 253, 256, 259, 261, 264, 266, 278, 287, 289, 290, 293, 298, 302, 305, 314, 316, 333, 334, 334, 342, 344, 348, 349, 371, 374, 376, 377, 379, 383, 390, 393, 399, 402, 406, 409, 409, 413, 423, 430, 435, 437, 438, 441, 443, 445, 450, 460, 467, 470, 490, 509, 515, 517, 534, 549, 556, 558, 656, 658, 659, 659, 668, 670, 683, 698, 778, 788, 803, 807, 840, 842], "q = (1/2, 1/2, 0)": [53, 53, 63, 63, 67, 67, 74, 74, 83, 83, 112, 112, 113, 113, 126, 126, 139, 139, 141, 141, 145, 145, 151, 151, 155, 155, 159, 159, 162, 162, 168, 168, 169, 169, 183, 183, 192, 192, 198, 198, 210, 210, 227, 227, 230, 230, 235, 235, 254, 254, 263, 263, 274, 274, 285, 285, 288, 288, 290, 290, 313, 313, 318, 318, 320, 320, 339, 339, 342, 342, 360, 360, 362, 362, 368, 368, 372, 372, 387, 387, 392, 392, 400, 400, 415, 415, 423, 423, 435, 435, 448, 448, 448, 448, 451, 451, 470, 470, 505, 505, 508, 508, 531, 531, 551, 551, 662, 662, 665, 665, 665, 665, 700, 700, 784, 784, 810, 810, 830, 830]}, "dispersion_cm-1": {"(ζ, 0, 0)": {"ζ = 0": [-88, -86, -44, -34, 0, 0, 0, 33, 62, 62, 115, 117, 117, 121, 123, 123, 123, 128, 130, 137, "…", 779, 787, 804, 804, 836, 848], "ζ = 1/2*": [-78, -76, -25, 51, 58, 66, 67, 76, 82, 87, 87, 104, 109, 109, 110, "…", 786, 803, 814, 831, 847], "ζ = 1": [-88, -88, -36, -36, 30, 30, 32, 32, 70, 70, 94, 94, 95, 95, 122, 122, 130, 130, 132, 132, 143, 143, 151, 151, 153, 153, 161, 161, 167, 167, "…", 659, 659, 704, 704, 779, 779, 804, 804, 842, 842]}, "(ζ, ζ, 0)": {"ζ = 0": [-88, -86, -44, -34, 0, 0, 0, 33, 62, 62, 115, 117, 117, 121, 123, 123, 123, 128, 130, 137, "…", 779, 787, 804, 804, 836, 848], "ζ = 1/4*": [-56, -52, -31, -11, 43, 44, 68, 73, 74, 84, 102, 113, 114, 116, 121, "…", 784, 784, 810, 817, 827, 839], "ζ = 1/2": [53, 53, 63, 63, 67, 67, 74, 74, 83, 83, 112, 112, 113, 113, 126, 126, 139, 139, 141, 141, 145, 145, 151, 151, 155, 155, 159, 159, 162, 162, "…", 665, 665, 700, 700, 784, 784, 810, 810, 830, 830]}, "(0, 0, ζ)": {"ζ = 0": [-88, -86, -44, -34, 0, 0, 0, 33, 33, 62, 62, 117, 117, 121, 123, 123, 123, 123, 130, 130, 137, 149, 149, "…", 711, 779, 779, 804, 804, 836, 848], "ζ = 1/2*": [-88, -87, -41, -34, 23, 23, 32, 32, 51, 64, 64, 106, 106, 122, 122, 125, 127, 127, 128, 132, 132, 150, "…", 709, 779, 779, 804, 804, 838, 846], "ζ = 7/12*": [-88, -87, -41, -34, 26, 26, 32, 32, 59, 65, 65, 103, 103, 122, 122, 122, 128, 128, 130, 132, 132, 150, "…", 709, 779, 779, 804, 804, 838, 846], "ζ = 1": [-88, -88, -36, -36, 30, 30, 32, 32, 70, 70, 94, 94, 95, 95, 122, 122, 130, 130, 132, 132, 143, 143, 151, 151, 153, 153, 161, 161, 167, 167, "…", 659, 659, 704, 704, 779, 779, 804, 804, 842, 842]}}, "density_of_states": {"bin_width_cm-1": 50, "percent_of_modes": [1, 5, 10, 13, 8, 10, 7, 10, 9, 5, 4, 2, 0, 6, 1, 2, 3], "percent_imaginary": 2.3}, "mean_frequency_cm-1": null, "zero_point_energy_meV_per_atom": null, "vibrational_entropy_J_per_K_mol_atoms": null, "isochoric_heat_capacity_J_per_K_mol_atoms": null}, "structure": {"origin_choice": 2, "cell": {"a": 6.542, "c": 18.397}, "sites": [["Li", "8e", 0, 0.25, 0.103], ["Li", "16f", 0.2352, 0, 0], ["Be", "4a", 0, 0.75, 0.125], ["Zr", "4b", 0, 0.25, 0.375], ["F", "16h", 0, 0.0197, 0.2901], ["F", "16h", 0, 0.0365, 0.5772], ["F", "16h", 0, 0.0572, 0.9255]], "relaxed_in": "r²SCAN", "starting_structure": "a measured one from the Crystallography Open Database"}, "ground_state": {"method": "r²SCAN", "program": "our DFT code", "energy_above_hull_meV_per_atom": 10, "magnetic_order": "none"}, "notes_on_the_results": {"notes": ["There are imaginary modes at 3 of the 4 wavevectors that were calculated. The lowest calculated mode is 88i cm⁻¹ at Γ. It has 69% of its kinetic energy on Li and 31% on F, and moves the atoms mostly perpendicular to c. Li moves furthest. So the crystal would distort at 0 K, unless zero-point motion prevents it. Heat can make such a structure stable, which harmonic phonons can't show.", "The optical frequencies at Γ are without the shift of the longitudinal modes, which takes none above the highest.", "The sums over the modes don't count as values, since they need every mode to be real. With every imaginary mode, which is 2.3% of all, taken as a real one of the same size, the sums over the zone give a mean frequency of 329 cm⁻¹, a zero-point energy of 61.1 meV per atom, and at 298 K an entropy of 21.8 and a heat capacity of 19.8 J/(K·mol of atoms). The lowest gap in the spectrum runs from 562 to 656 cm⁻¹."]}, "run_times": {"this_property": ["Our DFT code, r²SCAN single point (40 atoms, 4×4×4 k-mesh): 23 s on 4 vCPUs (AMD EPYC).", "Our DFT code, r²SCAN single point, 84 runs: from 15 s (40 atoms, 4×4×4 k-mesh) to 59 s (80 atoms, 32 k-points) on 16 vCPUs (AMD EPYC), summing to 38 min.", "Our DFT code, r²SCAN DFPT permittivity and Born charges with their ground state (40 atoms, 32 k-points, further k-points of its own for the field's response): 13 s on 16 vCPUs (AMD EPYC).", "phonopy, phonon spectrum and thermal properties from given force constants (40 atoms): 13 s on 4 vCPUs (AMD EPYC).", "phonopy, phonon density of states from given force constants (40 atoms): 6 s on 4 vCPUs (AMD EPYC).", "phonopy, phonon dispersion from given force constants (40 atoms): 2 s on 4 vCPUs (AMD EPYC).", "Together these used 10 vCPU-hours."]}}